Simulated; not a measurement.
{"formula": "C4H4CuIN2S", "space_group": "P-1", "property": "spin–orbit splittings at the band edges", "method": {"name": "r²SCAN with spin–orbit coupling", "program": "dft", "known_error": "In our tests on 11 semiconductors with no atom heavier than tellurium, r²SCAN's split-off energies were typically 5% under the measured ones (in Carrier and Wei, arXiv:cond-mat/0403409), while its gaps are usually too narrow, and its spin splittings have had only one test against measurement (Sakano et al., arXiv:1205.3005)."}, "notes": ["The bands, and so the gap, were made self-consistent with spin–orbit coupling, with no atom moved.", "The crystal has an inversion, which with time reversal keeps every level twofold, so no band's spins are split.", "Coordinates of k are in the reciprocal axes of the conventional cell.", "The remaining notes are on the crystal's structure and ground state.", "r²SCAN binds monovalent Cu in halides too weakly against divalent Cu and the metal, by 0.3 to 0.5 eV for each Cu atom in our tests against measurement. So it makes the real CuCl, CuBr and CuI unstable, and halides with less Cu too stable.", "r²SCAN+rVV10 puts Cu's and Ag's filled d levels too high, so such a compound's gap is typically 0.6 to 1.1 eV too narrow, and can close."], "structure": {"cell": {"a": 7.134, "b": 7.879, "c": 13.991, "alpha": 75.2, "beta": 81.59, "gamma": 64.33}, "sites": [["Cu", "2i", 0.1519, 0.1822, 0.2514], ["Cu", "2i", 0.1631, 0.5201, 0.7098], ["C", "2i", 0.0476, 0.2295, 0.4752], ["C", "2i", 0.0774, 0.7257, 0.3608], ["C", "2i", 0.1941, 0.0666, 0.0655], ["C", "2i", 0.2448, 0.5596, 0.3978], ["C", "2i", 0.2563, 0.5063, 0.5001], ["C", "2i", 0.2657, 0.9561, 0.9937], ["C", "2i", 0.4337, 0.7822, 0.0161], ["C", "2i", 0.4551, 0.845, 0.1716], ["N", "2i", 0.0619, 0.1767, 0.5761], ["N", "2i", 0.117, 0.6058, 0.5628], ["N", "2i", 0.2819, 0.0139, 0.1523], ["N", "2i", 0.4764, 0.2674, 0.8973], ["H", "2i", 0.0477, 0.7855, 0.2829], ["H", "2i", 0.0602, 0.2046, 0.0529], ["H", "2i", 0.1806, 0.0488, 0.6054], ["H", "2i", 0.1922, 1.0044, 0.9236], ["H", "2i", 0.3593, 0.4736, 0.3498], ["H", "2i", 0.3841, 0.3755, 0.5341], ["H", "2i", 0.3515, 0.397, 0.8788], ["H", "2i", 0.5041, 0.6822, 0.9671], ["S", "2i", 0.2363, 0.0862, 0.407], ["S", "2i", 0.4172, 0.2212, 0.7241], ["I", "2i", 0.1163, 0.5256, 0.1421], ["I", "2i", 0.2659, 0.7653, 0.7631]], "relaxed_in": "r²SCAN+rVV10", "starting_structure": "a measured one from the Crystallography Open Database"}, "values": {"r²SCAN_gap_without_the_coupling_eV": 0.88, "r²SCAN_gap_with_the_coupling_eV": 0.86, "valence_top_at": "near k = (0.04, −0.04, 0.46)", "conduction_bottom_at": "zone-boundary point k = (0, 0.5, 0)", "valence_spin_splitting_meV": 0, "valence_spin_splitting_coefficient_α_eV_Å": 0, "conduction_spin_splitting_meV": 0, "conduction_spin_splitting_coefficient_α_eV_Å": 0}, "ground_state": {"method": "r²SCAN+rVV10", "program": "dft", "energy_above_hull_meV_per_atom": 225, "magnetic_order": "none"}, "notes_on_the_results": {"notes": ["Without the coupling, the conduction edge at the zone-boundary point k = (0, 0.5, 0) has three levels within 236 meV. With it, the second pair of levels there lies 202 meV higher than the first, and the third 235 meV higher. The closest fit to one threefold level has a split-off energy of under 1 meV. That doesn't count as a value, since unrelated levels can fit so small an energy by chance.", "Without the coupling, the valence edge isn't a threefold level that lies clear of the other bands, so it gets no split-off energy."]}, "run_times": {"this_property": ["r²SCAN single point, 2 runs (52 atoms): 11 s (18 k-points) and 32 s (72 k-points) on 16 vCPUs (AMD EPYC).", "r²SCAN single point with band energies, 2 runs (52 atoms, 40 k-points): 23 s (bands at 29 k-points) and 60 s (bands at 131 k-points) on 16 vCPUs (AMD EPYC).", "r²SCAN+SOC single point with band energies (52 atoms, 24 k-points, with a search for the band edges over many further k-points): 28 s on 16 vCPUs (AMD EPYC).", "Together these used 41 vCPU-minutes."]}}